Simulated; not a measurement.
{"formula": "CaO2", "space_group": "C2/c", "property": "point defect", "of": {"defect": "O vacancy"}, "method": {"name": "DD-RSH-CAM supercell at one k-point, with the atoms held where r²SCAN left them after a search in PBEsol, and corrected for its size", "program": "VASP 6.6.1, with our DFT code for the band gap and the permittivities, and pydefect 0.10.1 for the correction", "known_error": "Seven anion vacancies' levels were 0.2 eV from measured ones on average."}, "notes": ["Charges from +2 to −4 were calculated, in a supercell of 72 atoms whose images lie 10.4 Å apart. There, at one mean-value k-point, away from Γ, VASP relaxed twelve defect structures with PBEsol, and then, with r²SCAN, the best at each charge that the defect held. A relaxation stops, often at its first step in the second functional, once it is predicted to gain under 4 meV more in the first or 8 meV in the second, and that gain is counted. One that runs out of steps may have up to 50 meV left. The size correction (after Kumagai and Oba) uses a static permittivity of 8.0 to 10.2 by axis.", "In our tests on nine oxides of Zn, Cd or main-group metals, DD-RSH-CAM's gap was always wider than the measured one, by 0.7 eV on average. So this gap may be too wide, and levels may lie nearer one edge or both than is given.", "The remaining notes are on the crystal's structure and ground state.", "The gap in r²SCAN is typically 20 to 30% too narrow, by our tests."], "caution": "Some of these results are doubtful; see the notes after them.", "structure": {"cell": {"a": 7.085, "b": 3.557, "c": 6.691, "beta": 118.87}, "sites": [["Ca", "4e", 0, 0.1578, 0.25], ["O", "8f", 0.1662, 0.3433, 0.0197]], "relaxed_in": "r²SCAN", "starting_structure": "a calculated one from the Open Quantum Materials Database"}, "values": {"host_band_gap_eV": 7.75, "stable_charges": null, "transition_levels": [{"charges": "0/-2", "above_valence_band_eV": null, "below_conduction_band_eV": null}, {"charges": "-2/-4", "above_valence_band_eV": null, "below_conduction_band_eV": null}]}, "ground_state": {"method": "r²SCAN", "program": "our DFT code", "energy_above_hull_meV_per_atom": 0, "magnetic_order": "none"}, "notes_on_the_results": {"notes": ["VASP then ran DD-RSH-CAM on five of the defect's structures and on the perfect cell, with the atoms held. Those are the states that were stable in r²SCAN or might become so, and the hybrid hasn't tested any other charge. The valence-band top is the perfect cell's highest level, moved by r²SCAN's step from its k-point to the true top, and the gap of 7.7 eV is DD-RSH-CAM's by our DFT code. DD-RSH-CAM's share of exact exchange falls from 100% at short range to 31% at long range, which is the inverse of the crystal's electronic permittivity, and is half way between at 0.3 Å.", "The study in r²SCAN has these doubts. At a charge of −2, but for the move of the conduction-band bottom to HSE06's, electrons are bound hardly more deeply than in the perfect crystal, if at all, and may lie on the host. So that charge isn't counted. At a charge of −4, but for the move of the conduction-band bottom to HSE06's, electrons are bound hardly more deeply than in the perfect crystal, if at all, and may lie on the host. So that charge isn't counted. Whether a charge more negative than 0 is stable isn't known, since that turns on an energy that this method can't give. The hybrid ran only on its structures, so a level beside a charge of −2 and −4 isn't settled here either.", "As the Fermi level rises through the gap, the defect's charge seems to go from 0 to −2, then −4. (0/−2) isn't settled, and came out 3.96 eV above the valence-band top and 3.79 eV below the conduction-band bottom. It takes more than one electron at once (negative U), and there the charge −1 lies 0.13 eV higher. (−2/−4) isn't settled, and came out 4.66 eV above the valence-band top and 3.09 eV below the conduction-band bottom. It takes more than one electron at once (negative U), and there the charge −3 lies 0.51 eV higher. No positive state was found to be stable in the gap.", "Counting from the valence-band top, the study from r²SCAN's energies, in HSE06's gap of 5.3 eV, has (0/−2) at 2.25 eV; (−2/−4) at 2.95 eV. That puts (0/−2) 3.06 eV and (−2/−4) 2.36 eV below HSE06's conduction-band bottom. Not all of that study's levels are settled.", "At a charge of 0, its nearest O (at first 1.49 Å away) moves about 0.5 Å inwards. At a charge of −2, its nearest O (at first 1.49 Å away) moves about 0.15 Å inwards, and two O have formed a bond of 1.54 Å. At a charge of −4, its nearest O (at first 1.49 Å away) moves about 0.2 Å inwards, and 6 atoms have between them formed 3 O–O bonds of 1.52 to 1.54 Å.", "At a charge of −4, DD-RSH-CAM leaves a force of 3.1 eV/Å, net of any in the perfect cell, on an atom, so that state might gain up to some tenths of an eV by relaxing."]}, "run_times": {"this_property": ["Our DFT code, r²SCAN DFPT permittivity and Born charges with their ground state (6 atoms, 144 k-points, further k-points of its own for the field's response): 10 s on 16 vCPUs (AMD EPYC).", "Our DFT code, RPA@r²SCAN dielectric matrix at one q-point with its ground state (6 atoms, 9 k-points, 663 empty bands, 150 eV screening cutoff): 6 s on 4 vCPUs (AMD EPYC).", "Our DFT code, DD-RSH-CAM single point (6 atoms, 81 k-points): 15 s on 16 vCPUs (AMD EPYC).", "Our DFT code, DD-RSH-CAM's screened stand-in single point with band energies (6 atoms, 81 k-points, bands at 5 k-points): 31 s on 16 vCPUs (AMD EPYC).", "Our DFT code, r²SCAN single point (6 atoms, 144 k-points): 5 s on 4 vCPUs (AMD EPYC).", "Our DFT code, HSE06 single point with band energies (6 atoms, 81 k-points, bands at 5 k-points): 21 s on 16 vCPUs (AMD EPYC).", "Our DFT code, r²SCAN single point with band energies (6 atoms, 256 k-points, bands at 4 k-points): 7 s on 4 vCPUs (AMD EPYC).", "Our DFT code, r²SCAN DFPT Γ-point phonons, permittivity and Born charges with their ground state (6 atoms, 144 k-points, further k-points of its own for the field's response): 11 s on 16 vCPUs (AMD EPYC).", "pydefect, finite-size charge corrections, 19 runs: 2 to 3 s each on 4 vCPUs (AMD EPYC), summing to 43 s.", "Its runs, timed or not, include those on the perfect crystal, and the semilocal search for the defect's structures."]}}